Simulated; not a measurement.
{"formula": "K2Np2O7", "space_group": "Imma", "property": "Bader charges", "method": {"name": "r²SCAN+U (U = 1 eV on Np), with Bader's analysis of the density", "program": "our DFT code", "known_error": "In our tests on over 100 crystals, our DFT code's and VASP's mean charges of an element differed by 0.01 e in the median, and by about 0.3 e at most, in perchlorates, where our DFT code's match a calculation with all the electrons."}, "notes": ["Sites are numbered by element in the order of the structure's list, and are given only where an element's atoms differ by 0.05 e or more.", "A Bader charge is not an oxidation state: in a salt it's usually smaller, and in an alloy it also counts how the atoms share the space.", "Our own script averages the atoms' charges, and gives any maximum of the density on a bond between two like atoms of a non-metal or metalloid to those atoms.", "The values leave out spin–orbit coupling.", "The remaining notes are on the crystal's structure and ground state.", "The ground state's moments on neptunium are the spins alone, without the orbital moments that spin–orbit coupling brings. The real moments on neptunium, and their order, may be quite different, or they may vanish.", "With spin–orbit coupling a gap in r²SCAN+U is usually too narrow, so it needn't be nearer the real one than the gap without.", "r²SCAN+U can choose the wrong magnetic order, or give one to a crystal that really has none."], "structure": {"cell": {"a": 8.068, "b": 11.083, "c": 8.152}, "sites": [["K", "4a", 0, 0, 0], ["K", "4c", 0.25, 0.25, 0.25], ["Np", "4b", 0, 0, 0.5], ["Np", "4d", 0.25, 0.25, 0.75], ["O", "4e", 0, 0.25, 0.8302], ["O", "8h", 0, 0.0802, 0.3028], ["O", "16j", 0.2018, 0.1216, 0.5782]], "relaxed_in": "r²SCAN+U (U = 1 eV on Np)", "starting_structure": "a calculated one from the Alexandria database"}, "values": {"mean_charges_e": {"K": 0.88, "Np": 2.87, "O": -1.07}, "charges_of_unlike_sites_e": {"O1": -1.11, "O2": -1.0, "O3": -1.1}, "mean_basin_volumes_Å3": {"K": 19.9, "Np": 14.3, "O": 16.2}}, "ground_state": {"method": "r²SCAN+U", "program": "our DFT code", "energy_above_hull_meV_per_atom": 0, "magnetic_order": "ferrimagnetic"}, "run_times": {"this_property": ["Our DFT code, r²SCAN+U single point with Bader charges (22 atoms, 128 k-points, spin-polarised): 60 s on 16 vCPUs (Intel Xeon)."]}}